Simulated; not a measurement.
{"formula": "Sr2CrSbO6", "space_group": "P2_1/c", "property": "orbital make-up of the electronic states", "method": {"name": "r²SCAN+U (U = 1 eV on Cr), with Löwdin's projections of the states", "program": "our DFT code", "known_error": "In our tests on eleven compounds of Cr to Ni, VASP's U, which acts on other orbitals than our DFT code's, gave the d states 1 to 9 points more of the valence edge, in one made the lowest empty state another band's, and moved the d states' centre up by up to 0.4 eV and the anion's p down by up to 0.6 in the five where those were compared, while another choice of orbitals often changes a share by 10 to 60% of itself."}, "notes": ["Our DFT code projects the states on free atoms' orbitals, made orthogonal by Löwdin's method, and our own script averages over energy, so counts and shares are approximate.", "A shell's centre is the mean energy of the middle 80% of its filled states, over all its element's atoms, and its marks are the means around their 10% and 90% points. Its count includes its share of the bonds, so a formally empty shell has one too.", "What a shell has below the lowest energy that is counted, as in the 2s bands of N, O and F, is left out, so its count can be short.", "Energies are from the valence-band top, and states are counted down to −12 eV, or −17 for Sb 5s. A shell may have gaps between its marks, so its centre is a mean and needn't be a level. Weight in a distant band can pull a mark far out, and the centre too.", "The U lowers the filled states of the shell that it acts on and raises the empty ones, so these figures depend on its size.", "The shares of the highest filled and the lowest empty state are means over any states that are degenerate with them. Those within 0.3 eV can differ, since a flatter band nearby can outweigh that state.", "The rest of the states lies in shells that aren't named, such as most elements' outer s, or in no orbital, as between the atoms. Most metals' empty p shells aren't projected on, so their neighbours' counts and shares take in part of that weight.", "The empty d shell of Sr is projected on for the shares, and not for the counts.", "The d shell of Sr is wide enough to take in part of the neighbours' states, so its weight in the filled states can be too high.", "These states are calculated without spin–orbit coupling, which would split Sb 5p.", "The remaining notes are on the crystal's structure and ground state.", "In our tests on oxides, the gap in r²SCAN with a U missed measured ones by 0.5 eV on average, and was about as often too wide as too narrow.", "r²SCAN+U can choose the wrong magnetic order, or give one to a crystal that really has none."], "caution": "The crystal's structure or ground state is in some doubt; see the notes after the results.", "structure": {"cell": {"a": 5.603, "b": 5.566, "c": 9.648, "beta": 125.49}, "sites": [["Sr", "4e", 0.2474, 0.0057, 0.7497], ["Cr", "2a", 0, 0, 0], ["Sb", "2d", 0.5, 0, 0.5], ["O", "4e", 0.2167, 0.2401, 0.4737], ["O", "4e", 0.2342, 0.7422, 0.4738], ["O", "4e", 0.3016, 0.0017, 0.2514]], "relaxed_in": "r²SCAN+U (U = 1 eV on Cr)", "starting_structure": "a calculated one from the Open Quantum Materials Database"}, "values": {"filled_shells": {"Cr 3d": {"electrons_per_atom": 4.1, "centre_eV": -2.29, "lower_mark_eV": -4.9, "upper_mark_eV": -0.3}, "Sb 5s": {"electrons_per_atom": 0.6, "centre_eV": -8.67, "lower_mark_eV": -9.0, "upper_mark_eV": -8.4}, "Sb 5p": {"electrons_per_atom": 1.0, "centre_eV": -5.48, "lower_mark_eV": -6.1, "upper_mark_eV": -3.6}, "O 2p": {"electrons_per_atom": 5.2, "centre_eV": -2.84, "lower_mark_eV": -5.7, "upper_mark_eV": -1.1}}, "shares_within_0.3_eV_of_the_valence_band_top_percent": {"Cr 3d": 53, "O 2p": 42, "Sr 4d": 2, "the rest": 3}, "shares_within_0.3_eV_of_the_conduction_band_bottom_percent": {"Cr 3d": 58, "Sb 5s": 15, "O 2p": 12, "the rest": 14}, "shares_of_the_highest_filled_state_percent": {"Cr 3d": 51, "O 2p": 44, "Sr 4d": 2, "Sb 5s": 1, "the rest": 2}, "shares_of_the_lowest_empty_state_percent": {"Cr 3d": 59, "Sb 5s": 16, "O 2p": 11, "the rest": 14}}, "ground_state": {"method": "r²SCAN+U", "program": "our DFT code", "energy_above_hull_meV_per_atom": 0, "magnetic_order": "antiferromagnetic"}, "notes_on_the_results": {"notes": ["The remaining notes are on the crystal's structure and ground state.", "In its magnetic order, a distortion strains the crystal by up to 0.2% and shifts atoms by up to 0.05 Å, which is averaged out in the structure that is given."]}, "run_times": {"this_property": ["Our DFT code, r²SCAN+U single point with density of states, 2 runs (40 atoms, 4×4×4 k-mesh, 7×7×7 k-mesh for the density of states, spin-polarised): 3.6 to 3.7 min each on 16 vCPUs (AMD EPYC).", "Of these, the runs added for the analysis of the shells (methods run: r²SCAN+U) used 58 vCPU-minutes.", "Of these, the runs added for the analysis of the band edges (methods run: r²SCAN+U) used 59 vCPU-minutes.", "A calculation may also rest on runs that weren't added for it."]}}